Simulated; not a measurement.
{"formula": "Sr2Cu(SeO3)2Cl2", "space_group": "P2_1/c", "property": "magnetic ground state among collinear orders", "method": {"name": "r²SCAN", "program": "dft", "known_error": "On insulators without a U in our tests, it told rightly whether a magnet has a net moment or is an antiferromagnet in 124 of 135, missed measured ordered moments by 0.4 μB on average, and gave an order to 9 of 22 that really have none. Its competing phases and elements may have used one too. Put on one zero, their energies agreed within 0.13 meV per atom in nine of ten, but about one magnetic run in fifty ended in another state."}, "notes": ["The moments are spins alone, and a site's is that within a sphere whose radius is about 0.4 of its atom's shortest bond.", "A label such as O1 counts that element's sites, in the structure's order.", "r²SCAN binds monovalent Cu in oxides too weakly against divalent Cu and the metal, by about 0.1 eV for each Cu atom in our test against measurement. So it makes Cu₂O unstable against CuO and Cu, though the real one is stable. r²SCAN binds monovalent Cu in halides too weakly against divalent Cu and the metal, by 0.3 to 0.5 eV for each Cu atom in our tests against measurement. So it makes the real CuCl, CuBr and CuI unstable, and halides with less Cu too stable."], "caution": "Some of these results are doubtful; see the notes after them.", "values": {"magnetic_order": "antiferromagnetic", "kind_of_order_is_decided_in_this_method": true, "net_moment_μB_per_formula_unit": 0.0, "site_moments_μB": {"Cu": [0.69, -0.69], "O1": [0.06, -0.06], "O3": [0.06, -0.06]}, "list_of_orders": [{"order": "the ground state's order (spins opposed in all of the Cu–Cu pairs at 5.24 Å, all at 6.55 Å and half at 7.41 Å)", "energy_meV_per_magnetic_atom": -11.7}, {"order": "spins opposed in all of the Cu–Cu pairs at 5.24 Å, none at 6.55 Å and half at 7.41 Å", "energy_meV_per_magnetic_atom": -11.6}, {"order": "spins opposed in all of the Cu–Cu pairs at 5.24 Å, none at 6.55 Å and none at 7.41 Å", "energy_meV_per_magnetic_atom": -11.6}, {"order": "spins opposed in all of the Cu–Cu pairs at 5.24 Å, none at 6.55 Å and all at 7.41 Å", "energy_meV_per_magnetic_atom": -11.6}, {"order": "parallel spins", "energy_meV_per_magnetic_atom": 0}]}, "structure": {"cell": {"a": 5.236, "b": 6.554, "c": 13.296, "beta": 111.76}, "sites": [["Sr", "4e", 0.2867, 0.2217, 0.7691], ["Cu", "2a", 0, 0, 0], ["Se", "4e", 0.4223, 0.7508, 0.928], ["Cl", "4e", 0.0807, 0.6423, 0.1158], ["O", "4e", 0.1224, 0.6081, 0.3858], ["O", "4e", 0.3665, 0.5965, 0.8223], ["O", "4e", 0.3771, 0.0659, 0.1024]], "relaxed_in": "r²SCAN", "starting_structure": "a calculated one from the Materials Project"}, "ground_state": {"method": "r²SCAN", "program": "dft", "energy_above_hull_meV_per_atom": 4}, "notes_on_the_results": {"notes": ["By their coarse meshes of k-points, the list's energies can be several meV off.", "Spins are opposed in all of the Cu–Cu pairs at 5.24 Å and in all at 6.55 Å. The spins form alternating (1 1 −1) layers, 4.1 Å apart.", "This is the lowest state found from nine collinear starts. The list's distances and energies, per Cu, are from rougher runs with fewer k-points, on the structure relaxed from parallel spins. With the full k-points, and relaxed only where that promised a gain, this state lies 11.7 meV per Cu below parallel spins. Relaxing this order promised next to no gain, so its structure is the one to which the parallel start relaxed. The list leaves out further states, from +0.1 up.", "Without a U, the gap in r²SCAN of a compound with moments on an open d shell can be several times too narrow."]}}